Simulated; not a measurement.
{"formula": "NiRh4CuIn2", "space_group": "P4/mmm", "property": "optical response and colour of a metal", "method": {"name": "r²SCAN", "program": "dft", "known_error": "In our tests on 21 metals, its reflectance near 633 nm missed the measured one by 4 percentage points in the median, but by 19 to 28 in copper, TiN and AuAl₂, and in an earlier test by 38 in VN."}, "notes": ["The spectrum is that of independent particles, without local fields or spin–orbit coupling. The free electrons' damping isn't calculated, but taken as 0.1 eV. The transitions between bands are smeared by 0.1 eV, and their lifetimes, which would smooth peaks and dips, are left out.", "A reflectance is a flat surface's at normal incidence, and the colour is that of its mirror reflection in daylight. They and ε are means over polarisations. The film is free-standing and has that mean ε, and the sunlight is AM1.5G. The sphere is far smaller than the wavelength, and a value for a range is a mean over photon energy.", "These are the figures of the magnetic order that is given, and can change much with that order. The plasma energy and colour can be far off if the moments are false.", "The lowest plasmon is taken as the first energy at which ε₁ rises through zero with an ε₂ under 2, or under 5 if that zero is sharp.", "The remaining notes are on the crystal's structure and ground state.", "r²SCAN can give a metal moments that are too large, or that the real one lacks, and can choose the wrong order."], "structure": {"cell": {"a": 4.346, "c": 6.181}, "sites": [["Ni", "1a", 0, 0, 0], ["Rh", "4i", 0, 0.5, 0.247], ["Cu", "1d", 0.5, 0.5, 0.5], ["In", "1b", 0, 0, 0.5], ["In", "1c", 0.5, 0.5, 0]], "relaxed_in": "r²SCAN", "starting_structure": "a calculated one from the Open Quantum Materials Database"}, "values": {"unscreened_plasma_energy_of_free_electrons_eV": 4.56, "least_unscreened_plasma_energy_over_polarisations_eV": 4.5, "polarisation_of_plasmon_and_onset": "none, as they are those of the mean ε", "lowest_plasmon_eV": null, "interband_onset_eV": null, "reflectance_percent": {"450 nm": 58, "550 nm": 58, "633 nm": 60, "650 nm": 60}, "permittivity_at_633_nm": {"ε1": -5.0, "ε2": 22}, "interband_ε2": {"0.5 eV": 44, "0.75 eV": 47, "1 eV": 35, "1.25 eV": 35, "1.5 eV": 29, "2 eV": 21, "3 eV": 11, "5 eV": 5.9}, "plasmonic_quality_−ε1/ε2_at_633_nm": 0.23, "colour_CIELAB": {"L*": 81, "a*": 1, "b*": 1, "C*": 1}, "sunlight_absorbed_by_an_opaque_piece_percent": 38, "daylight_through_a_10_nm_film_percent": 22, "width_of_hyperbolic_range_eV": 0.0, "absorption_of_a_small_sphere_in_water_um2_per_um3": {"400 to 700 nm": 17, "700 to 1350 nm": 4.6}, "mean_interband_ε2_from_800_to_2500_nm": 39}, "ground_state": {"method": "r²SCAN", "program": "dft", "energy_above_hull_meV_per_atom": 58, "magnetic_order": "ferromagnetic"}, "notes_on_the_results": {"notes": ["The free electrons' plasma energy is 4.56 eV (4.6 across c and 4.5 along c). The mean ε₁ first rises through zero at 4.74 eV, but with an ε₂ of 5.0 that is too damped to count as a plasmon. The mean ε has no plasmon up to 24 eV.", "Up to 8 eV, the mean ε₂ of the transitions between bands has local peaks of 51 at 0.6 eV and 6.8 at 5.4 eV. It is already over 1 at 0.3 eV, the lowest energy that is looked at, so no onset is given.", "Between 0.5 and 5 eV, a small sphere of it in water absorbs with its most prominent peak at 4.64 eV, where its cross-section for each volume is 71 μm² per μm³ and ε is −0.62 + 5.3i for the polarisation that absorbs most. The sphere's plasmon needs ε₁ near −3.5 and a small ε₂.", "From 4.71 eV to 4.76 eV, ε₁ is negative for one polarisation and positive for another. But to count as hyperbolic it has to be larger in size than ε₂ in both, and no such range is 0.05 eV wide. Within that stretch it comes nearest at 4.74 eV, where ε is −0.13 + 5.0i across c and 0.20 + 5.1i along c."]}, "run_times": {"this_property": ["r²SCAN single point with independent-particle optics (8 atoms, 720 k-points, 180-point k-mesh for the optics, 132 bands, k·p interpolation between the k-points, spin-polarised): 2.4 min on 4 vCPUs (AMD EPYC)."]}}